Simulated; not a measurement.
{"formula": "Sb4O4(SO4)(OH)2", "space_group": "Pca2_1", "property": "Mössbauer parameters", "of": {"nucleus": "121Sb"}, "method": {"name": "r²SCAN", "program": "dft", "known_error": "In our tests its isomer shifts missed 16 measured ones by 0.5 mm/s on average, and its quadrupole couplings missed 83 measured ones of various elements, three of them Sb's, by 10% in the median."}, "notes": ["The parameters are for atoms at rest. Velocities are for the γ ray of 37.13 keV. The coupling is eQVzz, for the ground level's tabulated quadrupole moment Q of −543 mb (Stone, IAEA, INDC(NDS)-0833, 2021). A site's number counts its element's sites in the structure's order.", "The isomer shift is against InSb, from the density at the nucleus by a straight line that is fitted to the measured shifts of 16 sites. In our tests that line put InSb itself at +0.47 mm/s, and not at zero. How well it ranks similar crystals hasn't been tested.", "Spin–orbit coupling is left out, which can move the gradients at and beside Sb. In our tests it moved some heavy elements' by next to nothing, and Bi's in Bi₂Se₃ by over half.", "The remaining notes are on the crystal's structure and ground state.", "The gap in r²SCAN is typically 20 to 30% too narrow, by our tests."], "structure": {"cell": {"a": 5.803, "b": 11.307, "c": 15.024}, "sites": [["Sb", "4a", 0.021, 0.1382, 0], ["Sb", "4a", 0.0527, 0.3586, 0.484], ["Sb", "4a", 0.1034, 0.4123, 0.1587], ["Sb", "4a", 0.1543, 0.0928, 0.3188], ["O", "4a", 0.0383, 0.2916, 0.7703], ["O", "4a", 0.0719, 0.0104, 0.8844], ["O", "4a", 0.1162, 0.4904, 0.5861], ["O", "4a", 0.1542, 0.8879, 0.2201], ["O", "4a", 0.1479, 0.7516, 0.8177], ["O", "4a", 0.1848, 0.294, 0.0669], ["O", "4a", 0.2043, 0.1922, 0.428], ["O", "4a", 0.2235, 0.0369, 0.0714], ["O", "4a", 0.2266, 0.698, 0.6636], ["O", "4a", 0.2198, 0.4475, 0.9134], ["H", "4a", 0.1413, 0.3976, 0.8703], ["H", "4a", 0.1385, 0.9846, 0.111], ["S", "4a", 0.1817, 0.7623, 0.2441]], "relaxed_in": "r²SCAN", "starting_structure": "a measured one from the Crystallography Open Database"}, "values": {"sites": {"Sb1": {"isomer_shift_mm_per_s": -4.77, "quadrupole_coupling_mm_per_s": 17.76, "Vzz_1e21_V_per_m2": -40.5, "asymmetry": 0.51, "Vzz_axis": "at 35° to its shortest bond (to O)"}, "Sb2": {"isomer_shift_mm_per_s": -5.42, "quadrupole_coupling_mm_per_s": 18.61, "Vzz_1e21_V_per_m2": -42.4, "asymmetry": 0.27, "Vzz_axis": "at 32° to its shortest bond (to O)"}, "Sb3": {"isomer_shift_mm_per_s": -4.43, "quadrupole_coupling_mm_per_s": 16.9, "Vzz_1e21_V_per_m2": -38.5, "asymmetry": 0.42, "Vzz_axis": "at 41° to its shortest bond (to O)"}, "Sb4": {"isomer_shift_mm_per_s": -5.45, "quadrupole_coupling_mm_per_s": 16.53, "Vzz_1e21_V_per_m2": -37.7, "asymmetry": 0.28, "Vzz_axis": "at 45° to its shortest bond (to O)"}}, "mean_isomer_shift_mm_per_s": -5.02}, "ground_state": {"method": "r²SCAN", "program": "dft", "energy_above_hull_meV_per_atom": 0, "magnetic_order": "none"}, "notes_on_the_results": {"notes": ["By Löwdin's projections, Sb1's valence shell holds 1.73 s and 1.81 p electrons, of which the p orbital along the axis of Vzz holds 0.80 electrons, and the two across it 0.50 each on average; Sb2's valence shell holds 1.74 s and 1.78 p electrons, of which the p orbital along the axis of Vzz holds 0.80 electrons, and the two across it 0.49 each on average; Sb3's valence shell holds 1.72 s and 1.84 p electrons, of which the p orbital along the axis of Vzz holds 0.83 electrons, and the two across it 0.50 each on average. These counts move charge from anions to cations, so they compare only between sites with like neighbours, and to about 0.03 electron. In our tests such counts followed large changes of a gradient, but not always those of about 10%. In a few test crystals an s electron was worth about −19 mm/s of shift, and a p electron +1."]}, "run_times": {"this_property": ["r²SCAN single point with electric field gradients (68 atoms, 40 k-points): 87 s on 16 vCPUs (Intel Xeon).", "r²SCAN single point (68 atoms, 40 k-points): 1.7 min on 16 vCPUs (Intel Xeon).", "Together these used 51 vCPU-minutes."]}}